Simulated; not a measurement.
{"formula": "Tl2RuOF5", "space_group": "I4mm", "property": "effective masses", "method": {"name": "r²SCAN without spin–orbit coupling or phonons, as the bare bands' conductivity masses, averaged over each edge's carriers at 300 K", "program": "The DFT code and BoltzTraP2 26.3.1"}, "notes": ["A carrier's mass is the harmonic mean over directions.", "The distance to the next band is the least at one k-point, among the states within 0.1 eV of the edge.", "The masses are averaged over magnetic domains.", "Spin–orbit coupling on its heavy atoms can change the masses markedly.", "The moments are held in their order, which a real crystal may have lost at 300 K. Another order, even of nearly the same energy, can halve or double a heavy mass.", "Values are capped at 50 mₑ. A heavier mass is only rough, and the interpolation's noise can make it far too light.", "The remaining notes are on the crystal's structure and ground state.", "The magnetic orders were compared without spin–orbit coupling, which is strong on Ru, and can change which is lowest.", "r²SCAN can choose the wrong magnetic order, or give one to a crystal that really has none."], "caution": "Some of these results are doubtful; see the notes after them.", "structure": {"cell": {"a": 5.86, "c": 9.12}, "sites": [["Tl", "4b", 0, 0.5, 0], ["Ru", "2a", 0, 0, 0.2453], ["O", "2a", 0, 0, 0.051], ["F", "2a", 0, 0, 0.4662], ["F", "8c", 0.2303, 0.2303, 0.256]], "relaxed_in": "r²SCAN", "starting_structure": "a calculated one from the Alexandria database"}, "values": {"electron_mass_mₑ": "over 50", "electron_masses_by_direction_mₑ": {"in the ab plane": "over 50", "along c": 49}, "electron_density_of_states_mass_mₑ": 21, "effective_density_of_conduction_states_at_300_K_per_cm3": 2.3e+21, "distance_to_the_next_conduction_band_of_its_spin_eV": 0.63, "hole_mass_mₑ": 5.2, "hole_masses_by_direction_mₑ": {"in the ab plane": 7.5, "along c": 3.2}, "hole_density_of_states_mass_mₑ": 5.1, "effective_density_of_valence_states_at_300_K_per_cm3": 2.9e+20, "distance_to_the_next_valence_band_of_its_spin_eV": 0.04}, "ground_state": {"method": "r²SCAN", "program": "dft", "energy_above_hull_meV_per_atom": 29, "magnetic_order": "antiferromagnetic"}, "notes_on_the_results": {"notes": ["Electrons: 100 mₑ in the ab plane and 48.8 along c, with a harmonic mean of 75. Their density-of-states mass, with all bands and valleys, is 20.5 mₑ. At the edge's own wavevector, the next band of its spin lies 0.63 eV higher. Among the states within 0.1 eV of the edge, that vertical distance is no smaller.", "The gap of these bands, 1.16 eV, is well under HSE06's, 2.61, so their edges may be other states than the real ones, or have other shapes.", "The magnetic cell is twice as large as the crystal's primitive cell. That folds the bands, so the next band can be the same one, brought from another wavevector.", "The remaining notes are on the crystal's structure and ground state.", "Without a U, the gap in r²SCAN of a compound with moments on an open d shell can be several times too narrow."], "on_the_method": {"known_error": "We have no test on magnets or on bands as narrow as its electrons' and holes', whose masses depend strongly on the functional, and whose real carriers often hop as small polarons."}}, "run_times": {"this_property": ["r²SCAN single point with band energies, 4 runs (18 atoms, 128 k-points, spin-polarised): from 28 s (bands at 42 k-points) to 2.5 min (bands at 320 k-points) on 16 vCPUs (Intel Xeon), summing to 5.6 min.", "BoltzTraP2, band interpolation and Boltzmann transport (18 atoms, 6 bands, 143 irreducible k-points): 2 s on 4 vCPUs (AMD EPYC).", "Together these used 89 vCPU-minutes."]}}